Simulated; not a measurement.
{"formula": "BiCuP2Se6", "space_group": "P-31c", "property": "spin–orbit splittings at the band edges", "method": {"name": "r²SCAN with spin–orbit coupling", "program": "dft", "known_error": "In our tests on 11 semiconductors with no atom heavier than tellurium, r²SCAN's split-off energies were typically 5% under the measured ones (in Carrier and Wei, arXiv:cond-mat/0403409), while its gaps are usually too narrow, and its spin splittings have had only one test against measurement (Sakano et al., arXiv:1205.3005)."}, "notes": ["The bands, and so the gap, were made self-consistent with spin–orbit coupling, with no atom moved.", "The crystal has an inversion, which with time reversal keeps every level twofold, so no band's spins are split.", "Coordinates of k are in the reciprocal axes of the conventional cell.", "The remaining notes are on the crystal's structure and ground state.", "The ground state's band edges weren't searched for again with spin–orbit coupling, so its gap with that may be too wide. The ground state's two gaps alone don't show whether spin–orbit coupling has inverted the bands.", "r²SCAN+rVV10 puts Cu's and Ag's filled d levels too high, so such a compound's gap is typically 0.6 to 1.1 eV too narrow, and can close.", "With spin–orbit coupling a gap in r²SCAN+rVV10 is usually too narrow, unless the bands are inverted, so it needn't be nearer the real one than the gap without."], "caution": "Some of these results are doubtful; see the notes after them.", "values": {"r²SCAN_gap_without_the_coupling_eV": 0.97, "r²SCAN_gap_with_the_coupling_eV": 0.72, "valence_top_at": "near k = (0.19, 0.17, 0.46)", "conduction_bottom_at": "Γ", "valence_spin_splitting_meV": 0, "valence_spin_splitting_coefficient_α_eV_Å": 0, "conduction_spin_splitting_meV": 0, "conduction_spin_splitting_coefficient_α_eV_Å": 0}, "measured": ["Measured: band gap 1.2 eV (powder, 295 K, diffuse reflectance)."], "structure": {"cell": {"a": 6.539, "c": 13.308}, "sites": [["Bi", "2c", "1/3", "2/3", 0.25], ["Cu", "2a", 0, 0, 0.25], ["P", "4f", "1/3", "2/3", 0.6649], ["Se", "12i", 0.0299, 0.3261, 0.6203]], "relaxed_in": "r²SCAN+rVV10", "starting_structure": "a calculated one from the Materials Project"}, "ground_state": {"method": "r²SCAN+rVV10", "program": "dft", "energy_above_hull_meV_per_atom": 18, "magnetic_order": "none"}, "notes_on_the_results": {"notes": ["In so narrow a gap the coupling may have inverted the bands, which this calculation doesn't check.", "Without the coupling, neither edge is a threefold level that lies clear of the other bands, so no split-off energy is given.", "The remaining notes are on the crystal's structure and ground state.", "Another structure of this formula, a measured one (COD 4327329) in space group R-3, lies 12 meV per atom below the crystal."]}, "run_times": {"this_property": ["r²SCAN single point, 2 runs (20 atoms): 20 s (32 k-points) and 26 s (108 k-points) on 4 vCPUs (AMD EPYC).", "r²SCAN single point with band energies, 3 runs (20 atoms, 75 k-points): from 12 s (bands at 12 k-points) to 15 s (bands at 36 k-points) on 16 vCPUs (AMD EPYC), summing to 40 s.", "r²SCAN+SOC single point with band energies (20 atoms, 32 k-points, with a search for the band edges over many further k-points): 36 s on 16 vCPUs (AMD EPYC).", "Together these used 23 vCPU-minutes."]}}